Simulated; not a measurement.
{"formula": "Ba2BiFeS5", "space_group": "Pnma", "property": "phonon spectrum", "method": {"name": "harmonic phonons by finite displacements in r²SCAN+rVV10", "program": "The DFT code for the forces and phonopy 4.13 for the interpolation, with our own scripts for the force constants and sums", "known_error": "In our tests of r²SCAN on magnetic insulators, mostly with a U, the highest optical frequency at Γ, without any longitudinal shift, was typically 1% from the measured one and at worst 35% (17 crystals), and the entropy, which lacks the spins' part, up to 22% too low (4)."}, "notes": ["The force constants are from frozen waves at 8 distinct wavevectors, on a superlattice that is at least 17 Å across.", "Its magnetic state has less symmetry than its space group, as has any distortion that comes with it, which can split modes, and where it makes two kinds of one named point, the softer is listed.", "The LO–TO splitting is from Born charges and ε∞ found by perturbation theory with PBEsol+U, on the crystal as relaxed in PBEsol+U, with a U of 3.5 eV on Fe, so the longitudinal modes and the highest frequency are less sure than the rest.", "The optical frequencies at Γ are without the shift of the longitudinal modes.", "The sums over the modes are given whether or not the crystal survives to each temperature, and leave out anharmonicity, thermal expansion and the spins' part.", "An instability between the calculated wavevectors could be missed, as could a weak one to a uniform strain.", "The Debye temperature is that of a Debye spectrum with the same mean frequency, and can lie far from the usual one, which rests on the sound waves.", "The dispersion's lines are in the reciprocal axes of the conventional cell, and run from Γ up to the wave that doubles the primitive cell. A point with * is interpolated, which is least sure for the lowest branches, and can make a real mode imaginary. At ζ = 0 the longitudinal modes have their shift for that direction. The moments make some equivalent directions unlike. Each line is only one of those, and its indices don't say which. Only the lowest and the highest modes are listed, and … stands for the rest.", "Wavevectors q are in the reciprocal axes of the conventional cell.", "The vibrations are calculated without spin–orbit coupling, which can shift them with such heavy atoms.", "The remaining notes are on the crystal's structure and ground state.", "Without a U, the gap in r²SCAN+rVV10 of a compound with moments on an open d shell can be several times too narrow.", "r²SCAN+rVV10 can choose the wrong magnetic order, or give one to a crystal that really has none."], "structure": {"cell": {"a": 12.099, "b": 8.896, "c": 8.831}, "sites": [["Ba", "8d", 0.1773, 0.0098, 0.1138], ["Bi", "4c", 0.4855, 0.25, 0.9625], ["Fe", "4c", 0.4048, 0.25, 0.3265], ["S", "4c", 0.0043, 0.25, 0.9651], ["S", "4c", 0.2243, 0.25, 0.3819], ["S", "4c", 0.2857, 0.25, 0.8695], ["S", "8d", 0.0549, 0.5466, 0.6809]], "relaxed_in": "r²SCAN+rVV10", "starting_structure": "a measured one from the Crystallography Open Database"}, "values": {"has_imaginary_modes": false, "highest_frequency_cm-1": 400, "optical_frequencies_at_gamma_cm-1": [42, 47, 48, 54, 54, 55, 55, 56, 57, 59, 61, 62, 63, 67, 68, 69, 70, 70, 72, 72, 76, 77, 81, 82, 85, 87, 90, 90, 92, 94, 99, 101, 107, 112, 114, 114, 115, 118, 118, 123, 131, 133, 134, 134, 137, 139, 140, 141, 145, 146, 146, 147, 149, 155, 160, 163, 166, 166, 167, 168, 170, 170, 170, 172, 174, 177, 184, 186, 186, 190, 192, 193, 199, 199, 203, 203, 207, 211, 221, 221, 226, 227, 230, 234, 239, 283, 284, 286, 289, 334, 335, 336, 336, 344, 344, 345, 346, 356, 358, 360, 376, 388, 388, 388, 390], "highest_longitudinal_frequency_at_gamma_cm-1": 400, "frequencies_at_zone_boundary_cm-1": {"q = (1/2, 0, 0)": [26, 26, 27, 27, 48, 48, 54, 55, 55, 55, 58, 58, 59, 59, 66, 66, 66, 66, 67, 67, 70, 70, 74, 74, 79, 79, 84, 84, 87, 87, 88, 88, 97, 97, 109, 109, 110, 110, 113, 113, 120, 120, 129, 129, 137, 137, 137, 137, 140, 140, 140, 140, 146, 146, 149, 149, 157, 157, 166, 166, 167, 167, 169, 169, 171, 171, 172, 172, 179, 179, 184, 185, 196, 196, 197, 197, 200, 201, 204, 204, 216, 217, 224, 224, 228, 229, 237, 237, 286, 286, 296, 296, 334, 335, 336, 336, 344, 344, 346, 346, 358, 358, 374, 374, 388, 388, 393, 393], "q = (0, 1/2, 1/2)": [29, 29, 40, 40, 43, 43, 51, 51, 54, 54, 58, 58, 63, 63, 66, 66, 66, 66, 69, 69, 72, 72, 75, 75, 84, 84, 85, 85, 87, 87, 92, 92, 98, 98, 98, 98, 112, 112, 114, 114, 121, 121, 126, 126, 135, 135, 136, 136, 139, 139, 145, 145, 148, 148, 151, 151, 162, 162, 162, 162, 163, 163, 165, 165, 173, 173, 176, 176, 179, 179, 188, 188, 198, 198, 198, 198, 206, 206, 207, 207, 214, 214, 217, 217, 235, 235, 236, 236, 284, 284, 286, 286, 336, 336, 337, 337, 347, 347, 347, 347, 356, 356, 366, 366, 390, 390, 391, 391], "q = (0, 0, 1/2)": [35, 35, 40, 40, 42, 42, 51, 51, 54, 54, 59, 59, 61, 61, 64, 64, 67, 67, 70, 70, 71, 71, 71, 71, 74, 74, 84, 84, 86, 86, 92, 92, 100, 100, 105, 105, 114, 114, 114, 114, 116, 116, 128, 128, 136, 136, 136, 136, 141, 142, 142, 142, 149, 149, 152, 152, 157, 157, 162, 162, 162, 162, 165, 165, 172, 173, 173, 173, 180, 180, 190, 190, 193, 194, 195, 196, 200, 201, 215, 215, 215, 216, 221, 222, 224, 224, 250, 250, 284, 284, 288, 288, 334, 334, 338, 338, 344, 344, 345, 345, 357, 357, 367, 367, 388, 388, 399, 399], "q = (0, 1/2, 0)": [36, 36, 43, 43, 50, 50, 53, 53, 58, 58, 59, 59, 64, 64, 67, 67, 70, 70, 70, 70, 72, 72, 73, 73, 81, 81, 85, 85, 85, 85, 88, 88, 89, 89, 101, 101, 112, 112, 113, 113, 126, 126, 131, 131, 134, 134, 137, 137, 138, 138, 145, 145, 147, 147, 148, 148, 162, 162, 164, 164, 167, 167, 169, 169, 170, 170, 171, 171, 185, 185, 187, 187, 188, 188, 201, 201, 204, 204, 210, 210, 214, 214, 222, 222, 235, 235, 235, 235, 285, 285, 285, 285, 337, 337, 339, 339, 346, 346, 351, 351, 358, 358, 366, 366, 388, 388, 389, 389], "q = (1/2, 1/2, 1/2)": [38, 38, 38, 38, 51, 51, 51, 51, 55, 55, 55, 55, 61, 61, 61, 61, 67, 67, 67, 67, 78, 78, 78, 78, 81, 81, 81, 81, 90, 90, 90, 90, 96, 96, 96, 96, 114, 114, 114, 114, 125, 125, 125, 125, 136, 136, 136, 136, 140, 140, 140, 140, 149, 149, 150, 150, 163, 163, 163, 163, 164, 164, 164, 164, 173, 173, 173, 173, 184, 184, 184, 184, 196, 196, 196, 196, 208, 208, 208, 208, 216, 216, 216, 216, 235, 235, 235, 235, 287, 287, 287, 287, 336, 336, 336, 336, 346, 346, 347, 347, 362, 362, 362, 362, 391, 391, 391, 391], "q = (1/2, 0, 1/2)": [38, 38, 40, 40, 49, 49, 50, 51, 52, 52, 56, 56, 61, 61, 63, 63, 67, 67, 71, 71, 72, 72, 74, 74, 76, 76, 85, 85, 86, 86, 87, 87, 98, 98, 105, 105, 113, 113, 114, 114, 118, 118, 130, 130, 134, 135, 137, 137, 140, 140, 143, 143, 149, 149, 151, 152, 156, 157, 162, 162, 163, 164, 165, 165, 169, 169, 173, 173, 186, 186, 188, 189, 189, 189, 197, 197, 198, 199, 216, 216, 216, 216, 221, 222, 225, 225, 245, 245, 286, 286, 291, 291, 334, 334, 338, 338, 344, 344, 344, 344, 359, 359, 366, 366, 388, 389, 399, 399], "q = (1/2, 1/2, 0)": [43, 43, 43, 43, 50, 50, 50, 50, 59, 59, 59, 59, 65, 65, 65, 65, 70, 70, 70, 70, 76, 76, 76, 76, 83, 83, 83, 83, 86, 86, 86, 86, 89, 89, 89, 89, 114, 114, 114, 114, 128, 128, 129, 129, 138, 138, 138, 138, 140, 140, 141, 141, 146, 146, 146, 146, 164, 164, 164, 164, 168, 168, 168, 168, 171, 171, 171, 171, 183, 183, 183, 183, 194, 194, 195, 195, 208, 208, 208, 208, 217, 217, 217, 217, 234, 234, 234, 234, 287, 287, 287, 287, 337, 337, 338, 338, 347, 347, 347, 347, 363, 363, 364, 364, 390, 390, 390, 390]}, "dispersion_cm-1": {"(ζ, 0, 0)": {"ζ = 0": [0, 0, 0, 42, 48, 48, 54, 54, 55, 55, 56, 57, 59, 61, 62, 63, 67, 68, "…", 376, 388, 388, 390, 394], "ζ = 1/4*": [13, 14, 26, 38, 39, 53, 54, 54, 56, 56, 57, 57, 58, 61, 63, "…", 375, 388, 388, 391, 394], "ζ = 1/2": [27, 27, 27, 27, 48, 48, 54, 55, 55, 55, 58, 58, 59, 59, 66, 66, 67, 67, 67, 67, 70, 70, "…", 374, 374, 388, 389, 393, 393]}, "(0, ζ, 0)": {"ζ = 0": [0, 0, 0, 42, 47, 48, 54, 55, 55, 56, 56, 57, 59, 61, 62, 63, 67, 69, "…", 376, 388, 388, 389, 390], "ζ = 1/4*": [19, 24, 36, 47, 48, 49, 50, 52, 55, 57, 58, 61, 62, 62, 63, "…", 373, 388, 388, 389, 390], "ζ = 1/2": [36, 36, 43, 43, 50, 50, 53, 53, 58, 58, 59, 59, 64, 64, 67, 67, 70, 70, 70, 70, 72, 72, 73, 73, 81, 81, 85, 85, 85, 85, "…", 351, 351, 358, 358, 366, 366, 388, 388, 389, 389]}, "(0, 0, ζ)": {"ζ = 0": [0, 0, 0, 42, 47, 48, 54, 54, 55, 55, 56, 57, 59, 61, 62, 63, 67, 68, "…", 376, 388, 388, 389, 400], "ζ = 1/4*": [18, 24, 27, 43, 45, 47, 52, 52, 53, 57, 58, 59, 59, 60, 62, 64, "…", 372, 388, 388, 393, 400], "ζ = 1/2": [35, 35, 40, 40, 42, 42, 51, 51, 53, 53, 59, 59, 61, 61, 64, 64, 67, 67, 70, 70, 71, "…", 367, 367, 388, 388, 399, 399]}}, "density_of_states": {"bin_width_cm-1": 25, "percent_of_modes": [0, 5, 16, 11, 7, 13, 11, 8, 7, 4, 0, 4, 0, 7, 4, 4, 0]}, "mean_frequency_cm-1": 168, "mean_frequency_by_element_cm-1": {"Ba": 84, "Bi": 78, "Fe": 219, "S": 210}, "debye_temperature_of_the_mean_frequency_K": 323, "widest_gap_cm-1": 36, "branch_groups": [{"branches": 88, "range_cm-1": [0, 252], "kinetic_energy_percent": {"S": 51, "Ba": 27, "Bi": 13}}, {"branches": 4, "range_cm-1": [283, 298], "kinetic_energy_percent": {"S": 89}}, {"branches": 12, "range_cm-1": [334, 376], "kinetic_energy_percent": {"S": 75, "Fe": 25}}, {"branches": 4, "range_cm-1": [388, 400], "kinetic_energy_percent": {"S": 61, "Fe": 38}}], "zero_point_energy_meV_per_atom": 31.3, "vibrational_free_energy_meV_per_atom": {"50 K": 30, "100 K": 26, "200 K": 4, "298 K": -28, "600 K": -169, "1000 K": -415}, "vibrational_entropy_J_per_K_mol_atoms": {"50 K": 5.1, "100 K": 13.6, "200 K": 26.8, "298 K": 35.8, "600 K": 52.6, "1000 K": 65.2}, "isochoric_heat_capacity_J_per_K_mol_atoms": {"50 K": 8.6, "100 K": 16.0, "200 K": 21.6, "298 K": 23.3, "600 K": 24.5, "1000 K": 24.8}, "isochoric_specific_heat_at_298_K_J_per_g_K": 0.299, "mean_on_site_force_constant_N_per_m": {"Ba": 64, "Bi": 115, "Fe": 204, "S": 97}, "rms_displacement_along_one_axis_at_298_K_Å": {"Ba": 0.107, "Bi": 0.111, "Fe": 0.098, "S": 0.111}, "rms_displacement_along_one_axis_at_0_K_Å": {"Ba": 0.041, "Bi": 0.037, "Fe": 0.045, "S": 0.056}, "rms_displacement_by_axis_at_298_K_Å": {"Ba": {"a": 0.107, "b": 0.1, "c": 0.114}, "Bi": {"a": 0.104, "b": 0.109, "c": 0.119}, "Fe": {"a": 0.097, "b": 0.098, "c": 0.1}, "S": {"a": 0.109, "b": 0.109, "c": 0.114}}}, "ground_state": {"method": "r²SCAN+rVV10", "program": "dft", "energy_above_hull_meV_per_atom": 0, "magnetic_order": "antiferromagnetic"}, "notes_on_the_results": {"notes": ["The zone's boundary is listed only where a wave doubles the cell. The softest mode there has 37% of its kinetic energy on Ba, 35% on Bi and 21% on S, and moves the atoms mostly along c. Bi moves furthest.", "The forces are those of its calculated antiferromagnetic order at 0 K."]}, "run_times": {"this_property": ["r²SCAN+rVV10 single point, 97 runs (72 atoms, 16 k-points, spin-polarised): 2.9 to 6.5 min each on 16 vCPUs (AMD EPYC), summing to 6.9 h.", "r²SCAN+rVV10 single point, 172 runs (144 atoms, 8 k-points, spin-polarised): 3.6 to 8.0 min each on 32 vCPUs (AMD EPYC), summing to 15 h.", "PBEsol+U single point, 2 runs (72 atoms, spin-polarised): 32 s (9 k-points) and 2.0 min (32 k-points) on 16 vCPUs (AMD EPYC).", "PBEsol+U relaxation (72 atoms, 9 k-points, spin-polarised, 8 steps): 72 s on 16 vCPUs (AMD EPYC).", "PBEsol+U single point with band energies, 3 runs (72 atoms, 32 k-points, spin-polarised): from 2.2 min (bands at 10 k-points) to 4.1 min (bands at 37 k-points) on 16 vCPUs (AMD EPYC), summing to 9.3 min.", "PBEsol+U DFPT permittivity and Born charges with their ground state (72 atoms, 18 k-points, further k-points of its own for the field's response, spin-polarised): 13 min on 16 vCPUs (AMD EPYC).", "phonopy, phonon spectrum and thermal properties from given force constants (36 atoms): 8 s on 4 vCPUs (AMD EPYC).", "phonopy, phonon density of states from given force constants (36 atoms): 3 s on 4 vCPUs (AMD EPYC).", "phonopy, phonon dispersion from given force constants (36 atoms): 2 s on 4 vCPUs (AMD EPYC).", "Together these used 592 vCPU-hours."]}}